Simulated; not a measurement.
{"formula": "La3NiAl3Ge2", "space_group": "P-62m", "property": "Bader charges", "method": {"name": "r²SCAN, with Bader's analysis of the density", "program": "our DFT code", "known_error": "In our tests on over 100 crystals, our DFT code's and VASP's mean charges of an element differed by 0.01 e in the median, and by about 0.3 e at most, in perchlorates, where our DFT code's match a calculation with all the electrons."}, "notes": ["A Bader charge is not an oxidation state: in a salt it's usually smaller, and in an alloy it also counts how the atoms share the space.", "Our own script averages the atoms' charges, and gives any maximum of the density on a bond between two like atoms of a non-metal or metalloid to those atoms.", "Electrons between the atoms, as in an electride, count as an atom's unless the density has a maximum there."], "caution": "The crystal's structure or ground state is in some doubt; see the notes after the results.", "values": {"mean_charges_e": {"La": 1.34, "Ni": -1.48, "Al": 0.25, "Ge": -1.65}, "mean_basin_volumes_Å3": {"La": 22.6, "Ni": 21.4, "Al": 18.0, "Ge": 28.7}}, "structure": {"cell": {"a": 7.288, "c": 4.363}, "sites": [["La", "3f", 0.4013, 0, 0], ["Ni", "1a", 0, 0, 0], ["Al", "3g", 0.7824, 0, 0.5], ["Ge", "2d", "1/3", "2/3", 0.5]], "relaxed_in": "r²SCAN", "starting_structure": "a calculated one from the Alexandria database"}, "ground_state": {"method": "r²SCAN", "program": "our DFT code", "energy_above_hull_meV_per_atom": 87, "magnetic_order": "antiferromagnetic"}, "notes_on_the_results": {"notes": ["The remaining notes are on the crystal's structure and ground state.", "DFT often gives a metal weak moments that the real one lacks, so this one's may not be real."]}, "run_times": {"this_property": ["Our DFT code, r²SCAN single point with Bader charges (18 atoms, 288 k-points, spin-polarised): 2.3 min on 16 vCPUs (AMD EPYC)."]}}